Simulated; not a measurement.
{"formula": "TaS4", "space_group": "C2/c", "property": "lattice thermal conductivity", "of": {"temperature_K": 300}, "method": {"name": "the phonons' Boltzmann equation with three-phonon, four-phonon and isotope scattering, and wave-like tunnelling between branches, on forces from r²SCAN+rVV10", "program": "The DFT code, phono3py 4.13 and FourPhonon 1.3, with our own scripts for the force constants", "known_error": "In our test of r²SCAN+rVV10 near 300 K on 14 crystals of layers or chains, and none of molecules, it was typically a factor of 1.4 from the measured value, and mostly too high."}, "notes": ["The conductivity is a mean over directions, for the perfect lattice as it is at 0 K, whether or not that survives to this temperature.", "The force constants were fitted to the forces in 70 randomly displaced supercells, with Born charges found by perturbation theory with r²SCAN.", "Across weak bonds the value is the least sure: in three layered crystals, other random supercells moved it by 11 to 24%, and the ratio of the best direction to the worst by up to 37%.", "The strongest bonds set the cubic forces' share, which says little of a loosely held atom.", "The carriers' medians are weighted by the heat that each mode carries, and that of the free path needn't be the product of the other two. These medians follow whichever modes still carry the heat, so more scattering can raise them.", "The carriers' speed along a direction is only its part that way, and the figures that name no direction are of the mean.", "Branches are counted from the lowest at each wavevector.", "The phonons' mesh has 350 wavevectors, and a listed mode's share of the heat is that of all its equivalent wavevectors together. The modes nearest Γ also stand for the longer waves that the mesh misses, so their shares, and those of the lowest frequencies, depend on the mesh.", "Tunnelling between branches is in the conductivity, and is left out of the shares of the heat and of the medians.", "An element's sites are numbered in the order in which the structure lists them.", "Wavevectors q are in the reciprocal axes of the conventional cell.", "The values leave out spin–orbit coupling."], "caution": "The crystal's structure or ground state is in some doubt; see the notes after the results.", "structure": {"cell": {"a": 13.275, "b": 10.452, "c": 7.011, "beta": 113.38}, "sites": [["Ta", "8f", 0.1327, 0.2486, 0.3824], ["S", "8f", 0.0094, 0.3474, 0.0191], ["S", "8f", 0.0291, 0.1504, 0.037], ["S", "8f", 0.228, 0.1907, 0.7578], ["S", "8f", 0.2476, 0.0594, 0.5538]], "relaxed_in": "r²SCAN+rVV10", "starting_structure": "a guess, made by putting other elements into another crystal's structure, and relaxing or resizing it with learned potentials"}, "values": {"conductivity_W_per_m_K": 7.0, "conductivity_by_axis_W_per_m_K": {"a": 14, "b": 1.1, "c": 1.4}, "principal_conductivities_W_per_m_K": [1.0, 1.1, 19], "isotopically_pure_conductivity_W_per_m_K": 7.0, "conductivity_in_100_nm_grains_W_per_m_K": 4.2, "conductivity_by_axis_within_one_100_nm_grain_W_per_m_K": {"a": 8.1, "b": 0.75, "c": 0.93}, "frequency_below_which_heat_is_carried_in_100_nm_grains_cm-1": {"50%": 54, "90%": 114}, "percent_of_heat_by_the_lowest_three_branches_in_100_nm_grains": 39, "lattice_thermal_diffusivity_mm2_per_s": 4.3, "isochoric_heat_capacity_MJ_per_m3_K": 1.61, "heat_carriers": {"median_free_path_nm": 57, "median_speed_km_per_s": 3.1, "median_lifetime_ps": 19, "percent_of_heat_capacity_that_carries_half_the_heat": 1.4}, "heat_carriers_along_the_best_direction": {"median_speed_km_per_s": 3.3, "median_lifetime_ps": 18, "percent_of_heat_capacity_that_carries_half_the_heat": 1.1}, "heat_carriers_along_the_worst_direction": {"median_speed_km_per_s": 1.0, "median_lifetime_ps": 23, "percent_of_heat_capacity_that_carries_half_the_heat": 0.45}, "frequency_below_which_heat_is_carried_cm-1": {"50%": 40, "90%": 104}, "percent_of_heat_by_frequency_cm-1": {"0 to 20": 13, "20 to 40": 34, "40 to 60": 21, "60 to 80": 7, "80 to 100": 13, "100 to 120": 8, "over 120": 4}, "percent_of_heat_by_branch": {"1": 21, "2": 12, "3": 20, "4": 4, "5": 11, "6": 2, "7 to 60": 29}, "modes_that_carry_the_most_heat": [{"branch": 3, "at": "q = (1/5, 1/5, 0)", "equivalent_wavevectors": 4, "frequency_cm-1": 31, "speed_km_per_s": 5.3, "lifetime_ps": 54, "percent_of_heat": 3.7}, {"branch": 1, "at": "q = (1/5, 0, −1/7)", "equivalent_wavevectors": 2, "frequency_cm-1": 12, "speed_km_per_s": 4.5, "lifetime_ps": 110, "percent_of_heat": 3.5}, {"branch": 3, "at": "q = (0, 0, 1/7)", "equivalent_wavevectors": 2, "frequency_cm-1": 23, "speed_km_per_s": 5.0, "lifetime_ps": 86, "percent_of_heat": 3.2}, {"branch": 3, "at": "q = (1/5, 0, 0)", "equivalent_wavevectors": 2, "frequency_cm-1": 30, "speed_km_per_s": 5.5, "lifetime_ps": 75, "percent_of_heat": 2.6}, {"branch": 3, "at": "q = (2/5, 1/5, −1/7)", "equivalent_wavevectors": 4, "frequency_cm-1": 40, "speed_km_per_s": 5.0, "lifetime_ps": 41, "percent_of_heat": 2.0}, {"branch": 2, "at": "q = (0, 2/5, 1/7)", "equivalent_wavevectors": 4, "frequency_cm-1": 25, "speed_km_per_s": 4.4, "lifetime_ps": 48, "percent_of_heat": 1.8}, {"branch": 3, "at": "q = (2/5, 0, −1/7)", "equivalent_wavevectors": 2, "frequency_cm-1": 40, "speed_km_per_s": 5.3, "lifetime_ps": 58, "percent_of_heat": 1.8}, {"branch": 3, "at": "q = (0, 1/5, 1/7)", "equivalent_wavevectors": 4, "frequency_cm-1": 25, "speed_km_per_s": 3.3, "lifetime_ps": 41, "percent_of_heat": 1.1}], "heat_capacity_weighted_anharmonic_linewidth_percent_of_frequency": 0.92, "cubic_forces_at_classical_thermal_displacements_percent_of_harmonic": 16, "four_phonon_percent_of_heat_carrying_phonons_scattering": 12, "tunnelling_percent_of_conductivity": 2}, "ground_state": {"method": "r²SCAN+rVV10", "program": "dft", "energy_above_hull_meV_per_atom": 67, "magnetic_order": "none"}, "notes_on_the_results": {"notes": ["The direction of the lowest principal value lies 8° from c.", "The conductivity would be 15% higher without four-phonon scattering, and 1% lower in the relaxation-time approximation.", "Our own correction for the longest sound waves, which phono3py's mesh samples poorly, gives 9% of the conductivity.", "The grains' walls are taken to scatter every phonon. The conductivity in grains includes 0.16 W/(m K) of tunnelling, which was calculated again with the walls' scattering added to the modes' widths. The values by axis within one grain include tunnelling.", "By the fitted force constants, the lowest optical mode at Γ is 48 cm⁻¹, with 99% of its kinetic energy on S (30% on S3 and 27% on S4); and the lowest mode of the waves that double the cell, at q = (1/2, 1/2, 1/2), is 14 cm⁻¹, moving the atoms mostly along a, with 59% of its kinetic energy on Ta and 41% on S (11% on S1 and 11% on S4). Under 40 cm⁻¹ the fit can be off by tens of cm⁻¹, and can hide a weak instability. A mode can be low because its atoms are heavy, so these shares needn't show which atom is held most loosely.", "A separate calculation of its harmonic spectrum, by frozen waves, found no imaginary mode at its own wavevectors.", "The remaining notes are on the crystal's structure and ground state.", "Learned potentials relaxed some other structures of this formula and put them higher, and DFT didn't calculate them, so one may still be lower.", "At its size, the gap in r²SCAN+rVV10 is typically 20 to 40% too narrow, by our tests, and can be under half the real one."]}, "run_times": {"this_property": ["Drawing of randomly displaced supercells: 2 s on 4 vCPUs (AMD EPYC).", "r²SCAN+rVV10 single point, 74 runs: from 8 s (80 atoms, 4 k-points) to 48 s (100 atoms, 12 k-points) on 16 vCPUs (AMD EPYC), summing to 20 min.", "r²SCAN DFPT permittivity and Born charges with their ground state (20 atoms, 96 k-points, further k-points of its own for the field's response): 2.5 min on 16 vCPUs (AMD EPYC).", "phono3py and FourPhonon, phonon Boltzmann transport with three-phonon scattering and randomly sampled four-phonon processes, after a fit of force constants to given forces (20 atoms, 350 three-phonon q-points): 6.1 min on 16 vCPUs (AMD EPYC).", "Together these used 7.6 vCPU-hours."]}}